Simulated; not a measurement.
{"title": "On amorphous Al₂O₃ with 7.2 F per nm², one Al atom takes 2 Br in exchange for the surface's halide", "sort": "ligand exchange", "process": "A model of a step in thermal atomic layer etching. Materials and reagents are varied systematically, so this pair needn't be a known or workable etch.", "surface": "amorphous Al₂O₃ with 7.2 F per nm². The reacting atom is one of the top Al atoms, chosen for its bonds to F. It starts with 2 O and 2 F as neighbours, of which 1 F is terminal.", "notation": "Each energy is that of its equation's right side less the left, so it's negative where energy is released. What isn't in square brackets is a gas.", "series": [{"series": "On fluorides and fluorinated surfaces, a metal atom takes 2 Br in exchange for the surface's halide", "what_changes": "the surface", "here": "amorphous Al₂O₃ with 7.2 F per nm²"}, {"series": "On surfaces of Al₂O₃ that end in a halide, a metal atom takes 2 Br in exchange for the surface's halide", "what_changes": "the face or the site", "here": "amorphous Al₂O₃ with 7.2 F per nm²"}, {"series": "On amorphous Al₂O₃ with 7.2 F per nm², one Al atom takes 2 of an anionic ligand in exchange for the surface's halide", "what_changes": "the ligand", "here": "Br"}, {"series": "On amorphous Al₂O₃ with 7.2 F per nm², one Al atom takes one Br after another", "what_changes": "their number", "here": 2}], "method": {"slab": "The slab was cut from a glass that the learned potential PET-MAD-S 1.6 quenched from the melt, and that r²SCAN+rVV10 relaxed to zero stress. Its lower part is held, and carries three split water molecules. That potential placed the water, and annealed the slab, and r²SCAN+rVV10 then chose among several forms. The top's F atoms took the places of the hydroxyls from four split water molecules. A search with that potential then led to a lower form of its top, which DFT confirmed and relaxed. For this record DFT relaxed all but the 52 held atoms of the slab's 103 (Al₃₆H₆O₅₃F₈), in a periodic cell of 10.36 by 10.70 Å at 90° (1.11 nm²) that is 30 Å high.", "dft": "Plane-wave PAW DFT in our DFT code, with a cutoff of 570 eV (around which the plane waves fade out), the Γ point alone, Gaussian smearing of 0.02 eV and a dipole correction. Each gas is one molecule in a box, at the same cutoff. Structures were converged on r²SCAN+rVV10's own forces, to 0.03 eV/Å unless a doubt says otherwise, by our optimiser, in which a learned potential only chooses the next point. Each energy is then a single point with a search for lower electronic states, magnetic ones included. The values in HSE06-D3(BJ), rev-vdW-DF2, RPBE and ωB97M-V are such single points on r²SCAN+rVV10's structures, and not those methods' own minima or saddles. RPBE has no dispersion term, so can put a state that dispersion binds, as it does a large adsorbed molecule, far too high.", "search": "Each changed surface was searched with the potential PET-MAD-S 1.6, learned from r²SCAN without spin, with D3(BJ) added, in 144 to 576 relaxations from random starts, short hot dynamics, ligands placed anew and hops of anions. Only forms in which every ligand is whole and bonded to the reacting atom, and no other metal atom has moved by over 1.6 Å, were counted. Those counts include a deeper search, from new starts and with more moves of anions, for the surface with 2 Br on its Al atom and 2 F fewer and the surface without its Al atom and 3 F. Molecules' shapes and spins were searched with the learned potential OrbMol-v2. DFT relaxed the lowest one or few of each, and its own lowest is given. A lower form may exist."}, "known_errors": ["This sort missed our check against the temperatures at which chlorosilanes and TiCl₄ begin to etch fluoride powders, which tests only an order. Over 17 cases, the energy of an atom's whole removal from one flat face in r²SCAN+rVV10 put 28 of 38 like pairs (74%) in the measured order, where the mark was 75% and chance gives 50%. Those cases rest on seven slabs, and no other ligand or sort of surface was tested.", "A search with twice the effort and another seed led DFT to a form of one of the changed surfaces over 0.1 eV lower in 11 of 46 repeated cases (by up to 1.33 eV). Those repeats were made without any deeper search. On halides, slabs with 1.5 to 2.1 times the atoms changed 12 cases' energies by 0.076 eV on average (2.1% of their mean size), and by at most 0.22. VASP, on the same structures and where it found the same total moments, changed 26 cases' energies by 0.035 eV on average (1.3% of their mean size), and by at most 0.18. A finer k-mesh changed 24 cases' energies by 0.007 eV on average (0.2% of their mean size), and by at most 0.08.", "With two or more ligands on the atom, one search alone can miss a far lower form. ", "Molecules and crystals passed our check of the changes between like cases, against measured or tabulated enthalpies, which include the vibrations that these energies lack. r²SCAN+rVV10's mean errors, with their shares of the enthalpies' mean size, were 0.17 eV (5%) for 19 sublimations of halides, 0.10 eV (9%) for 13 gaseous dimers and adducts, 0.31 eV (33%) for 9 gas reactions that each exchange two to four F for Cl (half of it from InF₃ alone) and 0.33 eV (35%) for 4 reactions that form gaseous acetylacetonates. In the first two groups its values mostly lie above the enthalpies. On r²SCAN+rVV10's structures the four shares were 4, 8, 50 and 52% in HSE06-D3(BJ); 11, 10, 39 and 46% in rev-vdW-DF2; 43, 42, 41 and 53% in RPBE; 4, 5, 35 and 24% in ωB97M-V.", "Energies are electronic ones, extrapolated to no smearing, with no zero-point, thermal or entropy terms and no spin–orbit coupling. They hold for this slab and coverage, and the slab's size wasn't varied for this case.", "These are differences between minima. No barrier was calculated, nor any decomposition of the ligands, and each gas is the one written molecule, though some would condense or form larger ones."], "doubts": ["This is one patch of 1.1 nm² of one glass, whose sites differ from each other and from other patches'."], "values": [{"quantity": "energy to take up the last ligand from its acid", "definition": "[the surface with 1 Br on its Al atom and 1 F fewer] + HBr → [the surface with 2 Br on its Al atom and 2 F fewer] + HF", "eV": {"r²SCAN+rVV10": 0.41, "HSE06-D3(BJ)": 0.17, "rev-vdW-DF2": 0.34, "RPBE": 0.28, "ωB97M-V": 0.35}, "agreement": "The 4 methods with dispersion agree on the sign, and span 0.24 eV, or 59% of r²SCAN+rVV10's value. RPBE, without dispersion, has the same sign as r²SCAN+rVV10."}, {"quantity": "energy for the atom to leave with its ligands", "definition": "[the surface with 2 Br on its Al atom and 2 F fewer] → [the surface without its Al atom and 3 F] + AlFBr₂", "eV": {"r²SCAN+rVV10": 3.1, "HSE06-D3(BJ)": 3.22, "rev-vdW-DF2": 2.65, "RPBE": 1.54, "ωB97M-V": 3.03}, "agreement": "The 4 methods with dispersion agree on the sign, and span 0.57 eV, or 18% of r²SCAN+rVV10's value. RPBE, without dispersion, has the same sign as r²SCAN+rVV10."}, {"quantity": "energy for the atom to leave as its plain halide", "definition": "[the starting surface] → [the surface without its Al atom and 3 F] + AlF₃", "eV": {"r²SCAN+rVV10": 3.32, "HSE06-D3(BJ)": 3.21, "rev-vdW-DF2": 2.76, "RPBE": 1.75, "ωB97M-V": 3.16}, "agreement": "The 4 methods with dispersion agree on the sign, and span 0.56 eV, or 17% of r²SCAN+rVV10's value. RPBE, without dispersion, has the same sign as r²SCAN+rVV10."}, {"quantity": "energy of the whole removal from this site", "definition": "[the starting surface] + 2 HBr → [the surface without its Al atom and 3 F] + AlFBr₂ + 2 HF", "eV": {"r²SCAN+rVV10": 3.76, "HSE06-D3(BJ)": 3.48, "rev-vdW-DF2": 3.25, "RPBE": 2.14, "ωB97M-V": 3.59}, "agreement": "The 4 methods with dispersion agree on the sign, and span 0.51 eV, or 14% of r²SCAN+rVV10's value. RPBE, without dispersion, has the same sign as r²SCAN+rVV10."}, {"quantity": "dimerisation energy of the product", "definition": "2 AlFBr₂ → (AlFBr₂)₂", "eV": {"r²SCAN+rVV10": -2.03, "HSE06-D3(BJ)": -1.92, "rev-vdW-DF2": -1.73, "RPBE": -1.34, "ωB97M-V": -1.95}, "agreement": "The 4 methods with dispersion agree on the sign, and span 0.30 eV, or 15% of r²SCAN+rVV10's value. RPBE, without dispersion, has the same sign as r²SCAN+rVV10."}, {"quantity": "energy to take up the last ligand from another reagent", "definition": "[the surface with 1 Br on its Al atom and 1 F fewer] + SiBr₄ → [the surface with 2 Br on its Al atom and 2 F fewer] + SiFBr₃", "eV": {"r²SCAN+rVV10": -0.14, "HSE06-D3(BJ)": -0.24, "rev-vdW-DF2": -0.14, "RPBE": -0.18, "ωB97M-V": -0.18}, "agreement": "The 4 methods with dispersion agree on the sign, and span 0.10 eV, or 71% of r²SCAN+rVV10's value. RPBE, without dispersion, has the same sign as r²SCAN+rVV10."}, {"quantity": "energy of the whole removal from this site by that reagent", "definition": "[the starting surface] + 2 SiBr₄ → [the surface without its Al atom and 3 F] + AlFBr₂ + 2 SiFBr₃", "eV": {"r²SCAN+rVV10": 2.66, "HSE06-D3(BJ)": 2.67, "rev-vdW-DF2": 2.29, "RPBE": 1.23, "ωB97M-V": 2.52}, "agreement": "The 4 methods with dispersion agree on the sign, and span 0.38 eV, or 14% of r²SCAN+rVV10's value. RPBE, without dispersion, has the same sign as r²SCAN+rVV10."}], "notes": ["In the search for the surface with 2 Br on its Al atom and 2 F fewer, the learned potential met a form 0.19 eV below its own lowest, in which a ligand was no longer bonded to the reacting atom, and which DFT didn't calculate. That form was passed over, so the state may be metastable."], "states": {"about": "All of these are r²SCAN+rVV10's, unless a key names another method. An atom's number is its place in the cell, and a bonded neighbour is any atom within about 1.3 times the sum of the covalent radii. A slab's gap and edges are those of the whole thin slab at its k-points, surface states and underside included, so they aren't the material's own. Where a molecule has no bound empty level, its LUMO is a state of its box. The dipole is the whole cell's, and is positive where its positive end is on top. Numbers differ from state to state. Positions are those of the reacting atom, its ligands and their bonded neighbours, or of the atoms around a vacancy, with the vacuum along +z.", "each": [{"state": "the starting surface", "formula": "Al₃₆H₆O₅₃F₈", "bonded_neighbours_Å": {"Al84": "F101 1.64, F100 1.75, O86 1.78, O87 1.80"}, "bonds_that_tie_it_to_the_surface_Å": {"Al84": [1.75, 1.78, 1.8]}, "bader_charges_e": {"Al84": 2.6}, "gap_eV": {"r²SCAN+rVV10": 4.63, "HSE06-D3(BJ)": 5.66}, "band_edges_from_the_vacuum_eV": {"r²SCAN+rVV10": {"highest_filled": -8.27, "lowest_empty": -3.63}, "HSE06-D3(BJ)": {"highest_filled": -9.13, "lowest_empty": -3.47}}, "dipole_e_Å": -1.2, "positions_Å": "Al84 7.92 0.13 15.73; O86 7.71 1.89 15.75; O87 6.61 -0.63 14.77; F100 9.49 0.29 14.96; F101 8.12 -0.68 17.14"}, {"state": "the surface with 1 Br on its Al atom and 1 F fewer", "formula": "Al₃₆H₆O₅₃BrF₇", "other_starts_relaxed_by_dft_lie_higher_by_eV": [0.0, 0.1, 0.16], "bonded_neighbours_Å": {"Al84": "F100 1.75, O86 1.78, O87 1.80, Br103 2.24"}, "bonds_that_tie_it_to_the_surface_Å": {"Al84": [1.75, 1.78, 1.8]}, "ligands'_bonds_to_metal_atoms_Å": ["Br: Br103–Al84 2.24"], "rise_from_its_starting_place_Å": 0.03, "bader_charges_e": {"Al84": 2.54, "Br103": -0.79}, "gap_eV": {"r²SCAN+rVV10": 4.29, "HSE06-D3(BJ)": 5.03}, "dipole_e_Å": -1.17}, {"state": "the surface with 2 Br on its Al atom and 2 F fewer", "formula": "Al₃₆H₆O₅₃Br₂F₆", "other_starts_relaxed_by_dft_lie_higher_by_eV": [0.0, 0.08, 0.17], "bonded_neighbours_Å": {"Al84": "O86 1.79, O87 1.83, Br103 2.24, Br102 2.32"}, "bonds_that_tie_it_to_the_surface_Å": {"Al84": [1.79, 1.83]}, "ligands'_bonds_to_metal_atoms_Å": ["Br: Br102–Al84 2.32", "Br: Br103–Al84 2.24"], "rise_from_its_starting_place_Å": 0.51, "bader_charges_e": {"Al84": 2.49, "Br102": -0.78, "Br103": -0.79, "sum over the ligands": -1.57}, "gap_eV": {"r²SCAN+rVV10": 3.77, "HSE06-D3(BJ)": 4.49}, "band_edges_from_the_vacuum_eV": {"r²SCAN+rVV10": {"highest_filled": -7.74, "lowest_empty": -3.97}, "HSE06-D3(BJ)": {"highest_filled": -8.29, "lowest_empty": -3.8}}, "dipole_e_Å": -1.4, "positions_Å": "Al84 7.36 0.19 16.24; O86 7.65 1.88 15.74; O87 6.53 -0.64 14.83; Br102 9.59 -0.37 16.53; Br103 6.04 0.00 18.05"}, {"state": "HBr", "formula": "HBr", "bonded_neighbours_Å": {"H1": "Br2 1.42"}, "bader_charges_e": {"H1": 0.13, "Br2": -0.13}}, {"state": "HF", "formula": "HF", "bonded_neighbours_Å": {"H1": "F2 0.92"}, "bader_charges_e": {"H1": 0.72, "F2": -0.72}}, {"state": "the surface without its Al atom and 3 F", "formula": "Al₃₅H₆O₅₃F₅", "other_starts_relaxed_by_dft_lie_higher_by_eV": [0.28, 0.71], "bonded_neighbours_Å": {"O84": "Al82 1.69, Al75 1.70", "Al82": "O74 1.68, O84 1.69, O53 1.78, O85 1.92", "Al72": "O74 1.68, O78 1.76, O70 1.80, O59 1.88", "O85": "Al60 1.76, Al51 1.79, Al82 1.92", "Al63": "O77 1.72, O52 1.79, O66 1.80, O48 1.81", "Al60": "O67 1.76, O85 1.76, O47 1.77, O48 1.79", "Al62": "O80 1.75, O67 1.79, O53 1.79, O69 1.83", "Al51": "O85 1.79, O38 1.80, O64 1.82, O59 1.85"}, "gap_eV": {"r²SCAN+rVV10": 4.07, "HSE06-D3(BJ)": 5.1}, "dipole_e_Å": -1.22, "positions_Å": "Al51 5.98 -0.50 11.75; Al60 8.16 1.92 12.06; Al62 6.11 3.45 13.72; Al63 11.06 1.40 13.57; Al72 7.09 -2.19 13.90; Al82 6.81 0.66 14.44; O84 8.17 1.27 15.23; O85 7.17 0.56 12.56"}, {"state": "AlFBr₂", "formula": "AlBr₂F", "bonded_neighbours_Å": {"Al1": "F2 1.63, Br4 2.22, Br3 2.22"}, "bader_charges_e": {"Al1": 2.44, "F2": -0.88, "Br3": -0.78, "Br4": -0.78}, "homo_lumo_gap_eV": {"r²SCAN+rVV10": 5.91, "HSE06-D3(BJ)": 6.46}, "positions_Å": "Al1 8.28 8.24 7.87; F2 8.94 8.61 6.42; Br3 7.07 6.40 8.06; Br4 8.64 9.60 9.58"}, {"state": "AlF₃", "formula": "AlF₃", "bonded_neighbours_Å": {"Al1": "F4 1.63, F3 1.63, F2 1.63"}, "bader_charges_e": {"Al1": 2.6, "F4": -0.87}}, {"state": "(AlFBr₂)₂", "formula": "Al₂Br₄F₂", "bonded_neighbours_Å": {"Al1": "F6 1.81, F2 1.81, Br3 2.22, Br4 2.22", "Al5": "F2 1.81, F6 1.81, Br7 2.22, Br8 2.22"}, "bader_charges_e": {"Al1": 2.48, "Al5": 2.48, "F6": -0.91, "Br8": -0.78}}, {"state": "SiBr₄", "formula": "SiBr₄", "bonded_neighbours_Å": {"Si1": "Br4 2.19, Br3 2.19, Br5 2.19, Br2 2.19"}, "bader_charges_e": {"Si1": 2.72, "Br5": -0.68}}, {"state": "SiFBr₃", "formula": "SiBr₃F", "bonded_neighbours_Å": {"Si1": "F2 1.58, Br3 2.18, Br4 2.18, Br5 2.18"}, "bader_charges_e": {"Si1": 2.94, "F2": -0.86, "Br5": -0.69}}]}, "run_times": ["r²SCAN+rVV10 relaxation in our DFT code, with the learned potential PET-MAD choosing the steps, 15 runs (99 to 103 atoms): 34 to 128 s each on 16 vCPUs (AMD EPYC, Intel Xeon, Intel Xeon 6975P-C).", "r²SCAN+rVV10 single point in our DFT code, with a search for lower electronic states, 15 runs (99 to 103 atoms): 38 to 147 s each on 16 vCPUs (AMD EPYC, Intel Xeon).", "search for low forms with the learned potential PET-MAD and D3(BJ), 7 runs (99 to 103 atoms): 1,298 to 3,803 s each on 16 vCPUs (AMD EPYC).", "search for low forms with the learned potential PET-MAD and D3(BJ) (103 atoms): 2,153 s on 32 vCPUs (Intel Xeon).", "rev-vdW-DF2 single point in our DFT code, with a search for lower electronic states, 5 runs (99 to 103 atoms): 43 to 101 s each on 16 vCPUs (AMD EPYC, Intel Xeon).", "RPBE single point in our DFT code, with a search for lower electronic states, 5 runs (99 to 103 atoms): 21 to 74 s each on 16 vCPUs (AMD EPYC, Intel Xeon).", "HSE06-D3(BJ) single point in our DFT code, with a search for lower electronic states, 2 runs (99 to 103 atoms): 13 to 14 s each on one H200.", "ωB97M-V single point in our DFT code, with a search for lower electronic states, 2 runs (99 to 103 atoms): 22 to 26 s each on one H200.", "HSE06-D3(BJ) single point in our DFT code, with a search for lower electronic states, 3 runs (99 to 103 atoms): 144 to 328 s each on 16 vCPUs (AMD EPYC, Intel Xeon).", "ωB97M-V single point in our DFT code, with a search for lower electronic states, 3 runs (99 to 103 atoms): 531 to 844 s each on 16 vCPUs (Intel Xeon).", "search for a molecule's low forms with the learned potential OrbMol-v2, 7 runs (2 to 7 atoms): 8 to 21 s each on 8 vCPUs (AMD EPYC, Intel Xeon).", "r²SCAN+rVV10 relaxation of a molecule in our DFT code, with the learned potential OrbMol-v2 choosing the steps, 7 runs (2 to 8 atoms): 12 to 32 s each on 16 vCPUs (AMD EPYC).", "r²SCAN+rVV10 single point of a molecule in our DFT code, with a search for lower electronic states, 6 runs (2 to 5 atoms): 29 to 55 s each on 8 vCPUs (AMD EPYC).", "rev-vdW-DF2 single point of a molecule in our DFT code, with a search for lower electronic states, 6 runs (2 to 5 atoms): 18 to 45 s each on 8 vCPUs (AMD EPYC).", "RPBE single point of a molecule in our DFT code, with a search for lower electronic states, 6 runs (2 to 5 atoms): 9 to 19 s each on 8 vCPUs (AMD EPYC).", "HSE06-D3(BJ) single point of a molecule in our DFT code, with a search for lower electronic states, 4 runs (2 to 4 atoms): 19 to 47 s each on 8 vCPUs (AMD EPYC).", "ωB97M-V single point of a molecule in our DFT code, with a search for lower electronic states, 4 runs (2 to 4 atoms): 59 to 135 s each on 8 vCPUs (AMD EPYC, Intel Xeon).", "r²SCAN+rVV10 single point of a molecule in our DFT code, with a search for lower electronic states (8 atoms): 63 s on 16 vCPUs (AMD EPYC).", "rev-vdW-DF2 single point of a molecule in our DFT code, with a search for lower electronic states (8 atoms): 29 s on 16 vCPUs (AMD EPYC).", "RPBE single point of a molecule in our DFT code, with a search for lower electronic states (8 atoms): 24 s on 16 vCPUs (AMD EPYC).", "HSE06-D3(BJ) single point of a molecule in our DFT code, with a search for lower electronic states, 3 runs (5 to 8 atoms): 8 to 11 s each on one H200.", "ωB97M-V single point of a molecule in our DFT code, with a search for lower electronic states, 2 runs (5 to 8 atoms): 14 to 17 s each on one H200.", "ωB97M-V single point of a molecule in our DFT code, with a search for lower electronic states (5 atoms): 17 s on one H100."]}